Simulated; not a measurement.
{"formula": "PbTi2O5", "space_group": "Pmmn", "property": "surface energy and band edges", "of": {"face": "(0 1 0)", "termination": "O, with Ti at 0.25 Å, O at 0.48 Å and PbO at 2.04 Å beneath it as cut"}, "method": {"name": "r²SCAN on a slab, with HSE06 for the band edges that are marked so", "program": "dft", "known_error": "In our tests on ten faces, ionisation energies were on average 0.4 eV off in HSE06 and 0.8 in r²SCAN, and up to 1.1 and 1.7 too low (MgO), and seven faces' affinities 0.3 and 0.4 eV off on average, and up to 0.9 and 1.2; the surface energy is untested."}, "notes": ["The cut breaks 10.5 Ti–O (2.02 Å) bonds per nm², for the two new faces together.", "The slab is bare and stoichiometric. A learned potential (PET-OMat) chose its cut and starting positions, from which r²SCAN relaxed it, with its middle held. A reconstruction may have been missed.", "The remaining notes are on the crystal's structure and ground state.", "The gap in r²SCAN is typically 20 to 30% too narrow, by our tests."], "values": {"surface_energy_J_per_m2": 0.93, "ionisation_energy_eV": 6.25, "electron_affinity_eV": 3.51, "ionisation_energy_hse06_eV": 6.69, "electron_affinity_hse06_eV": 2.93, "gap_at_face_eV": 2.74, "tensile_surface_stress_averaged_over_directions_N_per_m": 2.6, "outer_atoms_move_out_from_slab_middle_A": {"O": 0.08}}, "structure": {"origin_choice": 2, "cell": {"a": 3.744, "b": 11.586, "c": 5.071}, "sites": [["Pb", "2a", 0.25, 0.25, 0.1214], ["Ti", "4e", 0.25, 0.5954, 0.3965], ["O", "2b", 0.25, 0.75, 0.5317], ["O", "4e", 0.25, 0.0744, 0.4881], ["O", "4e", 0.25, 0.6158, 0.0637]], "relaxed_in": "r²SCAN", "starting_structure": "a calculated one, made by putting other elements into a structure from the Materials Project or the Crystallography Open Database and relaxing it with the learned potential PET-OMat", "slab": {"atoms": 32, "thickness_A": 23.2, "surface_cell": {"a": 3.74, "b": 5.07, "gamma": 90.0}}}, "ground_state": {"method": "r²SCAN", "program": "dft", "energy_above_hull_meV_per_atom": 39, "magnetic_order": "none"}, "notes_on_the_results": {"notes": ["The values leave out spin–orbit coupling, which takes the crystal's gap from 2.74 to 2.72 eV, and can move both band edges."]}, "run_times": {"this_property": ["The learned potential PET-OMat, first guess at the structure, which DFT may not use (16 atoms): 14 s on 4 vCPUs (Intel Xeon).", "The learned potential PET-OMat, screening and relaxations of candidate slabs, 3 runs (at most 128 atoms): from 37 s (1 face) to 9.7 min (12 faces) on 16 vCPUs (AMD EPYC), summing to 13 min.", "r²SCAN relaxation in a fixed cell (48 atoms, 10 k-points, cell with vacuum, 8 steps): 2.0 min on 4 vCPUs (Intel Xeon Platinum 8488C).", "r²SCAN relaxation in a fixed cell, 5 runs (cell with vacuum): from 9 s (16 atoms, 20 k-points, 5 steps) to 57 s (80 atoms, 10 k-points, 10 steps) on 16 vCPUs (AMD EPYC), summing to 2.2 min.", "r²SCAN single point, 8 runs: from 8 s (16 atoms, 60 k-points) to 43 s (48 atoms, 8 k-points, cell with vacuum) on 4 vCPUs, summing to 2.8 min.", "r²SCAN single point, 4 runs (cell with vacuum): from 17 s (32 atoms, 24 k-points) to 37 s (80 atoms, 12 k-points) on 16 vCPUs (AMD EPYC), summing to 92 s.", "r²SCAN single point with band energies, 3 runs (cell with vacuum): from 22 s (32 atoms, 24 k-points, bands at 33 k-points) to 77 s (80 atoms, 12 k-points, bands at 21 k-points) on 16 vCPUs (AMD EPYC), summing to 2.5 min.", "r²SCAN single point with band energies, 2 runs (16 atoms, bands at 1 k-point): 7 s (32 k-points) and 12 s (36 k-points) on 4 vCPUs (AMD EPYC).", "HSE06 single point with band energies (16 atoms, 36 k-points, bands at 3 k-points): 21 s on 16 vCPUs (AMD EPYC).", "HSE06 single point, 3 runs (cell with vacuum): from 16 s (16 atoms, 12 k-points) to 81 s (48 atoms, 8 k-points) on 16 vCPUs (AMD EPYC), summing to 2.4 min.", "Together these used 6.2 vCPU-hours.", "These runs were for 3 cuts of its faces together."]}}